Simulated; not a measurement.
{"formula": "IrPSe", "space_group": "Pbca", "property": "Mössbauer parameters", "of": {"nucleus": "193Ir"}, "method": {"name": "r²SCAN", "program": "dft", "known_error": "These runs use's own PAW data, which differ from the ground state's."}, "notes": ["Spin–orbit coupling is left out, which can move the gradients at and beside Ir. In our tests it moved some heavy elements' by next to nothing, and Bi's in Bi₂Se₃ by over half.", "The remaining notes are on the crystal's structure and ground state.", "The gap in r²SCAN is typically 20 to 30% too narrow, by our tests."], "caution": "The crystal's structure or ground state is in some doubt; see the notes after the results.", "values": {"sites": {"Ir": {"isomer_shift_mm_per_s": 0.04, "quadrupole_splitting_mm_per_s": 0.91, "Vzz_1e21_V_per_m2": 5.52, "asymmetry": 0.65, "Vzz_axis": "at 49° to its shortest bond (to P)"}}}, "structure": {"cell": {"a": 5.83, "b": 5.908, "c": 11.771}, "sites": [["Ir", "8c", 0.0167, 0.1843, 0.1187], ["P", "8c", 0.1208, 0.6808, 0.5666], ["Se", "8c", 0.115, 0.0829, 0.3244]], "relaxed_in": "r²SCAN", "starting_structure": "a guess, made by putting other elements into another crystal's structure, and relaxing or resizing it with learned potentials"}, "ground_state": {"method": "r²SCAN", "program": "dft", "energy_above_hull_meV_per_atom": 14, "magnetic_order": "none"}, "notes_on_the_results": {"notes": ["The parameters are for atoms at rest. Velocities are for the γ ray of 73 keV. The splitting has the sign of eQVzz, for the ground level's tabulated quadrupole moment Q of +751 mb (Stone, IAEA, INDC(NDS)-0833, 2021).", "By Löwdin's projections in the DFT code, Ir's d orbitals hold 7.99 electrons, and dxy + dx²−y² − (dxz + dyz)/2 − dz² is −0.01, with z along the axis of Vzz. These counts move charge from anions to cations, so they compare only between sites with like neighbours, and to about 0.03 electron. A positive imbalance makes Vzz more positive, but uneven p orbitals, which aren't counted, often outweigh it.", "The isomer shift is against Ir metal, from the density at the nucleus by a straight line that is fitted to the measured shifts of 7 sites. So few sites make the known error itself unsure, and five of them are complex ions, which we calculated in salts of our own choice.", "The remaining notes are on the crystal's structure and ground state.", "The crystal lies 14 meV per atom above another structure of this formula, one from our own calculations in space group Pca2_1."]}, "run_times": {"this_property": ["r²SCAN single point with electric field gradients (24 atoms, 100 k-points): 44 s on 4 vCPUs (Intel Xeon).", "r²SCAN single point (24 atoms, 100 k-points): 19 s on 16 vCPUs (AMD EPYC).", "Together these used 8.0 vCPU-minutes."]}}